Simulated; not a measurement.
{"formula": "SrCu2P4", "space_group": "Fddd", "property": "relaxed structure and formation energy", "method": {"name": "r²SCAN", "program": "dft", "known_error": "On compounds other than oxides and halides in our tests, it missed measured formation enthalpies by 0.06 eV per atom and volumes by 1.6% on average. Its competing phases and elements may have used any of our builds. Put on one zero, their energies agreed within 0.13 meV per atom in nine of ten, but about one magnetic run in fifty ended in another state."}, "notes": ["A learned potential took the relaxation's first steps, and DFT finished it. No distortion of lower symmetry was looked for, except any that an order of spins or orbitals brings, so the crystal may be unstable against one.", "The hull is built from a list of measured and predicted phases of these elements, in the same method. Most of those were relaxed by a learned potential and then loosely by DFT, which in a few left the potential's cell as it was.", "In our tests the cohesive energies of 22 transition metals missed by 0.4 eV per atom on average, and a compound carries its elements' errors in proportion.", "The states at the Fermi level are averaged over about 0.1 eV.", "The formation energy is relative to fcc Sr (ferromagnetic in r²SCAN, unlike the real metal; the moments lower that metal by about 8 meV per Sr atom), fcc Cu and black P (measured enthalpies usually start from red P or else from white P, which lies higher).", "Our list of phases has no other structure of this formula, so none was compared."], "structure": {"origin_choice": 2, "cell": {"a": 5.341, "b": 9.871, "c": 19.217}, "sites": [["Sr", "8a", 0.125, 0.125, 0.125], ["Cu", "16g", 0.125, 0.125, 0.5015], ["P", "32h", 0.0547, 0.3121, 0.5721]], "relaxed_in": "r²SCAN", "before_relaxation": {"source": "a calculated one, made by putting other elements into a structure from the Materials Project or the Crystallography Open Database and relaxing it with the learned potential PET-OMat", "space_group": "Fddd", "origin_choice": 2, "cell": {"a": 5.318, "b": 9.909, "c": 19.491}, "sites": [["Sr", "8a", 0.125, 0.125, 0.125], ["Cu", "16g", 0.125, 0.125, 0.5016], ["P", "32h", 0.0552, 0.3118, 0.5724]]}}, "values": {"formation_energy_eV_per_atom": -0.544, "energy_above_hull_meV_per_atom": 0, "cohesive_energy_eV_per_atom": 3.85, "band_gap_eV": 0.0, "states_at_fermi_level_per_eV_per_atom": 0.12, "unenhanced_sommerfeld_coefficient_mJ_per_K2_per_mol_of_atoms": 0.29, "density_g_per_cm3": 4.44, "volume_Å3_per_atom": 18.09, "magnetic_order": "none", "dimensions_of_bonding": 3, "is_polar": false, "nearest_neighbours_Å": {"P–P": 2.17, "Cu–P": 2.3, "Sr–P": 3.12}, "neighbours": {"Sr": "8 P (4 at 3.12 and 4 at 3.27 Å) [4 more P at 3.70 Å]", "Cu": "4 P (2 at 2.30 and 2 at 2.32 Å) and 2 Cu at 2.81 Å [CuP₄ tetrahedron, angles 104 to 117°]", "P": "2 P at 2.17 and 2.29 Å, 2 Cu at 2.30 and 2.32 Å and 2 Sr at 3.12 and 3.27 Å"}, "shortest_distances_of_other_pairs_Å": {"Sr–Cu": 3.57}, "lowest_mixture_of_other_formulas": [{"formula": "Sr2Cu3P4", "space_group": "Ibam", "share_of_atoms": 0.482, "formation_energy_eV_per_atom": -0.734, "structure_is_by_analogy": true}, {"formula": "CuP2", "space_group": "P2_1/c", "share_of_atoms": 0.375, "formation_energy_eV_per_atom": -0.169, "structure_is_from": "the Materials Project"}, {"formula": "SrP3", "space_group": "C2/m", "share_of_atoms": 0.143, "formation_energy_eV_per_atom": -0.784, "structure_is_from": "the Materials Project"}], "energy_above_that_mixture_meV_per_atom": -14}, "notes_on_the_results": {"notes": ["Through its 8 P, Sr shares edges with 4 Sr, and corners with 16 Cu. Through its 4 P, Cu shares edges with 2 Cu, and corners with 8 Sr.", "The relaxed crystal is itself among the listed phases, one built by analogy with a form of BaCu₂P₄.", "No moments survive from a start with parallel spins.", "It has no gap, as the valence and conduction bands overlap, by at least 0.56 eV."]}, "run_times": {"relaxation_and_ground_state": ["The learned potential PET-MAD, first guess at the structure, which DFT may not use (14 atoms): 11 s on 4 vCPUs (Intel Xeon).", "r²SCAN single point, 2 runs (14 atoms): 13 s (48 k-points, spin-polarised) and 13 s (160 k-points, light settings) on 4 vCPUs (AMD EPYC).", "r²SCAN single point, 2 runs (14 atoms): 10 s (384 k-points) and 10 s (160 k-points, spin-polarised, light settings) on 16 vCPUs (AMD EPYC).", "r²SCAN relaxation (14 atoms, 160 k-points, 6 steps): 13 s on 16 vCPUs (AMD EPYC).", "r²SCAN single point with band energies, 3 runs (14 atoms, 160 k-points): from 12 s (bands at 36 k-points) to 22 s (bands at 487 k-points) on 16 vCPUs (AMD EPYC), summing to 50 s.", "r²SCAN single point with band energies (14 atoms, 160 k-points, bands at 15 k-points): 16 s on 4 vCPUs (AMD EPYC).", "Together these used 26 vCPU-minutes."]}}